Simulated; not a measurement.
{"formula": "PdAl", "space_group": "Pm-3m", "property": "a structure, formation energy and energy above competing phases from up to four learned potentials", "method": {"name": "a look by learned potentials, starting from the crystal as relaxed in r²SCAN", "program": "UPET 0.3.1; MACE 0.3.16; ASE 3.30", "run_in": "the learned potential PET-MAD", "as_run": ["Learned potentials relaxed the crystal again, with its symmetry kept, so the structure and all values here come from their relaxations and not from DFT's. They give no moments and no gap. This is PET-MAD's structure."], "in_general": "Up to four learned potentials, and not DFT, relax the crystal, its elements and its likeliest competing phases: PET-MAD 1.6 and PET-OMATPES, which learned r²SCAN, and PET-OMat and MACE-MPA-0, which learned PBE. The first that suits it gives the values. None has dispersion or tells magnetic orders apart. For nine in ten dense, nonmagnetic crystals, volume was within 1% of r²SCAN's, and energy above competing phases within 25 meV per atom. ASE relaxes each structure, and our own scripts compare their energies. A gas is taken as a solid, with a fixed correction to r²SCAN's gas in the potentials that learned that functional."}, "notes": ["potential | learned from | space group | volume (Å³ per atom) | formation energy (eV per atom) | height above the lowest mixture (meV per atom) | height above the formula's lowest other listed structure (meV per atom)", "Fixed settings of the potentials' relaxations of a crystal and its competing phases, unless a run says otherwise: BFGS moves the atoms and the cell together, in steps of up to 0.15 Å, until the forces are under 0.003 eV/Å or ten energies in a row lie within 0.04 meV per atom. It stops after 300 steps, or fewer in a cell of over 20 atoms, and has then settled only if its energy moved by under 2 meV per atom in the last fifth of those steps."], "structure": {"cell": {"a": 3.052}, "sites": [["Pd", "1a", 0, 0, 0], ["Al", "1b", 0.5, 0.5, 0.5]], "relaxed_in": "r²SCAN", "starting_structure": "a calculated one from the Materials Project"}, "values": {"volume_in_a_learned_potential_at_its_own_relaxed_structure_in_Å³_per_atom": 14.21, "formation_energy_in_a_learned_potential_at_its_own_relaxed_structures_in_eV_per_atom": -0.897, "energy_above_competing_phases_in_a_learned_potential_at_its_own_relaxed_structures_in_meV_per_atom": 31}, "notes_on_the_results": {"notes": ["Learned potentials relaxed the crystal again, with its symmetry kept, so the structure and all values here come from their relaxations and not from DFT's. They give no moments and no gap. This is PET-MAD's structure.", "Relaxed PdAl: space group Pm-3m, 2 atoms in the primitive cell, 14.21 Å³ per atom, 7.80 g/cm³", "{\"group\": \"Pm-3m\", \"cell\": {\"a\": 3.052}, \"sites\": [[\"Pd\", \"1a\", 0, 0, 0], [\"Al\", \"1b\", 0.5, 0.5, 0.5]]}", "Neighbours: Pd has 8 Al at 2.64 Å and 6 Pd at 3.05 Å. Al has 8 Pd at 2.64 Å and 6 Al at 3.05 Å.", "PET-MAD | r²SCAN | Pm-3m | 14.21 | −0.897 | −61 | 31", "PET-OMATPES | r²SCAN | Pm-3m | 14.21 | −0.901 | −65 | 28", "PET-OMat | PBE | Pm-3m | 14.56 | −0.871 | −54 | 45", "MACE-MPA-0 | PBE | Pm-3m | 14.35 | −0.877 | −57 | 40", "Each potential's energies are on its own scale. It relaxed the elements too, and the listed phases that were likeliest to compete: 7 compounds of other formulas and 2 other structures of this formula. In PET-MAD the energy above these competing phases is 31 meV per atom, which is the height above the lowest other listed structure.", "In PET-MAD, PET-OMATPES and PET-OMat, the lowest mixture is 73% Pd₅Al₆ (from Alexandria, space group Immm) and 27% Pd₅Al₃ (from the Materials Project, space group Pbam), by atoms. In MACE-MPA-0, it is 61% Pd₅Al₆ (from Alexandria, space group Immm) and 39% Pd₄Al₃ (from Alexandria, space group R-3), by atoms. In each potential, the formula's lowest other listed structure is PdAl (from the Materials Project, space group P2_13).", "Relaxing the crystal took 0 steps in PET-MAD, 0 steps in PET-OMATPES, 3 steps in PET-OMat and 2 steps in MACE-MPA-0."]}, "run_times": {"this_calculation": ["The learned potentials MACE-MPA-0, PET-MAD, PET-OMat and PET-OMATPES, relaxation in each, 13 runs: from 16 s (1 atom) to 41 s (8 atoms) on 4 vCPUs, summing to 6.3 min."]}}